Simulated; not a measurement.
{"property": "adsorption energy", "adsorbate": "H2", "adsorbate_name": "hydrogen", "adsorbate_formula": "H2", "surface": "W(110), with half a layer of O in threefold hollows (2×1)", "series": ["Adsorption of light diatomic gases on W(110), with half a layer of O in threefold hollows (2×1), changing the molecule", "Adsorption of H2 on metals with adsorbed O, changing the metal, with its usual cover of O"], "definition": "The energy of the slab with one adsorbate, less those of the relaxed clean slab and the free adsorbate, so that a negative one means binding. It has no zero-point, thermal or spin–orbit term.", "method": "Plane-wave PAW DFT, with a dipole correction and Gaussian smearing of 0.2 eV, extrapolated to none. r²SCAN+rVV10 relaxed the slabs at a cutoff of 570 eV with a Γ-centred 3×3 mesh. rev-vdW-DF2 and vdW-DF2 each relaxed the lowest structure and its references again, with no search of its own (so a looser form may be lower in it) and with the slab scaled to its own lattice, at 510 eV (570 for vdW-DF2). The free adsorbate is in a box, at Γ with 0.01 eV of smearing. The DFT code's cutoffs are the middle of a smooth edge, and its single points have its search for lower electronic states. The slab's runs have no spin.", "slab": "The slab was cut from the bulk crystal, with 4 atomic layers. The lowest 2 are held at the bulk's places. Its cell has 64 W and 8 O, and one adsorbate on one side, which is 0.88 per nm².", "search": "The learned potential PET-MAD with D3 and another learned potential proposed poses from 208 starts and 24 further moves. DFT took a few steps in 10 trials, and went on to relax 9. The search was for the whole molecule, and didn't look for its reactions, whose products may lie much lower. Starts were put in contact, so a barrier may lie between the gas and a structure here.", "known_errors": "This sort of face wasn't checked against measurements. On others r²SCAN+rVV10 mostly bound small adsorbates too strongly, with mean errors of 23% for atoms, radicals and CO on bare metals, 31% for other molecules there and 41% on bare conducting compounds. Against the RPA on its own structures, on Cu, Ru, Mo and TiN, r²SCAN+rVV10 bound molecules more strongly by 0.42 eV on average (44%, in 38 cases), and atoms and radicals by 0.45 eV (12%, in 17). rev-vdW-DF2 did so by 21% and 13%. In 70 random cases, two searches that were at least as thorough as this one differed by over 0.05 eV in five (by up to 1.2 eV, or about 50%), and in a sixth only one of them found a minimum with the molecule whole. So a lower structure is missed in a few per cent or more. In 25 cases, 1.3 to 2 times the area moved the energy by 0.02 eV on average (1%), and 0.19 at most. On ten metallic faces two more held layers moved CO's and O's energies by 0.06 eV on average (2%), and by 0.13 at most.", "adsorption_energy_eV": {"r²SCAN+rVV10": -0.06, "rev-vdW-DF2": -0.06, "vdW-DF2": -0.06}, "agreement": "The 3 functionals agree on the sign. They span 0.00 eV, or 0% of r²SCAN+rVV10's value.", "lower_product_from_another_start": {"about": "So in r²SCAN+rVV10 the whole adsorbate is at best metastable. The barrier to this wasn't calculated and may be high, and other products may lie lower.", "binding": "It is split into 2 × H (bonded to the surface's W). Within the adsorbate 1 H–H bond opened.", "energy_from_the_same_zero_eV": {"r²SCAN+rVV10": -1.09, "rev-vdW-DF2": -0.9, "vdW-DF2": -0.39}}, "in_r²SCAN+rVV10": {"geometry": {"about": "A bond here is a distance within 0.4 Å of the sum of two covalent radii, or 0.3 Å with H.", "binding": "No atom of it is within bonding distance of the surface, and it has no ordinary hydrogen bond.", "pair_that_comes_nearest_to_a_bond_ang": {"adsorbate H to surface W": 3.44}, "height_of_its_lowest_H_over_the_outermost_O_ang": 2.22, "its_most_changed_bonds_free_and_adsorbed_ang": {"H–H": [[0.741, 0.744]]}, "largest_move_in_the_slab_but_for_H_ang": {"O": 0.01}, "shortest_distance_to_its_periodic_images_ang": 10.28}, "parts_of_the_energy_eV": {"straining_the_slab": 0.0, "straining_the_adsorbate": 0.0, "joining_the_two_in_those_shapes": -0.06}, "rVV10's_term_within_the_whole_eV": -0.04, "bader_charges_e": {"net_on_the_adsorbate's_atoms": 0.0}, "dipole_of_the_free_adsorbate_debye": 0.0, "work_function_clean_and_covered_eV": [5.13, 5.09], "d_band_centre_of_the_clean_site_from_the_fermi_level_eV": {"W": -0.18}, "vibrations": {"about": "Harmonic and unscaled. The slab is fixed. Modes against the surface are rough, and those under 100 cm⁻¹ aren't listed.", "free_per_cm": [4434], "adsorbed_per_cm": [4385, 191, 137, 110], "change_of_zero_point_energy_on_adsorption_eV": 0.03}, "structure": {"about": "In Å, from the slab's nearest atom, with z along the outward normal.", "cell_ang": [[10.951, 0.0, 0.0], [-3.65, 10.325, 0.0], [0.0, 0.0, 25.0]], "adsorbate": ["H -1.61 -1.21 2.22", "H -2.29 -1.52 2.25"], "nearest_atoms_of_the_slab": ["O 0.00 0.00 0.00", "O -4.56 -2.58 0.00", "W -1.43 -0.83 -1.19", "O 0.91 -2.58 0.00", "W -4.06 -0.93 -1.14", "W -3.14 -3.52 -1.14", "O -5.48 0.00 0.00", "W -0.52 -3.41 -1.19", "O -0.91 2.58 0.00", "O -3.65 -5.16 0.00"]}}, "as_the_other_functionals_relaxed_it": {"rev-vdW-DF2": {"lattice_longer_by_percent": 0.3, "distance_from_its_H_to_W_ang": 3.63}, "vdW-DF2": {"lattice_longer_by_percent": 2.7, "distance_from_its_H_to_W_ang": 3.66}}, "orbital_levels_from_the_vacuum_eV": {"about": "An empty level within 1.2 eV of the vacuum is left out.", "r²SCAN+rVV10": {"free_adsorbate": {"highest_filled": -10.78}}}, "runs_below": "They are those on the slab with its adsorbate, and any that ran out of memory. The references' had like inputs, and are left out with their warnings. The first steps were stopped after six on purpose, which the DFT code can call a failure.", "run_times": ["relaxations with a learned potential, and not DFT (74 atoms): 9 s on one shared H100.", "search for poses with the learned potential PET-MAD-S 1.6.0 and D3 (74 atoms): 524 s on 16 vCPUs (AMD EPYC).", "r²SCAN+rVV10 first steps from several poses in the DFT code, 3 runs (74 atoms): 552 to 2,589 s each on 8 vCPUs (AMD EPYC, Intel Xeon).", "r²SCAN+rVV10 relaxation, 9 runs (74 atoms): 126 to 1,954 s each on 8 vCPUs (AMD EPYC, Intel Xeon).", "r²SCAN+rVV10 forces at displaced structures, for vibrations, in the DFT code (74 atoms): 3,705 s on 8 vCPUs (Intel Xeon).", "run in the DFT code that needed more memory, 2 runs: 485 to 715 s each on 8 vCPUs (AMD EPYC).", "r²SCAN+rVV10 single point (74 atoms): 193 s on 16 vCPUs (AMD EPYC).", "r²SCAN+rVV10 single point, 5 runs (74 atoms): 315 to 822 s each on 8 vCPUs (AMD EPYC, Intel Xeon).", "rev-vdW-DF2 relaxation, 2 runs (74 atoms): 244 to 451 s each on 8 vCPUs (AMD EPYC, Intel Xeon).", "rev-vdW-DF2 single point, 2 runs (74 atoms): 136 to 149 s each on 8 vCPUs (Intel Xeon).", "vdW-DF2 relaxation, 2 runs (74 atoms): 491 to 913 s each on 8 vCPUs (AMD EPYC, Intel Xeon).", "vdW-DF2 single point, 2 runs (74 atoms): 116 to 139 s each on 8 vCPUs (AMD EPYC)."]}